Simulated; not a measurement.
{"what": "The least recoil energy that knocks AlBr₂ off a surface, as in sputtering and in the ion step of plasma atomic layer etching", "surface": "bare Al(110), then modified (added Br: 8 in the cell, or 8.9 per nm²)", "kick": "It's given to the group AlBr₂, led by its Al, along the outward normal. All its atoms get the same velocity, whereas a real collision usually hits one. Of a recoil of the Al alone, only 14% would be the motion of the group as a whole, so its threshold could be quite different.", "series": "Other records change the material, its ending, the modifier, its coverage, the kicked atoms or the angle.", "method": "Born–Oppenheimer molecular dynamics in plane-wave PAW DFT, with r²SCAN in VASP, a cutoff of 400 eV and no dipole correction. It has a shifted 2×2 mesh, Gaussian smearing of 0.2 eV, whose free energy it follows, and the PAW files Al and Br.", "search": "The kicked atoms are given one common velocity, and the rest start still, at 0 K. Velocity Verlet moves them on VASP's forces, with no thermostat and a time step that keeps each move under about 0.1 Å. As bonds stretch, the electrons are solved again from spin-polarised starts, and a lower state is taken. A trial near the threshold then goes back to about where that state became the lower. The energy that it still gains is added to the outward motion of the kicked atoms and their ligands. A trial ends once the leading atom has turned back, or has come clear, with whatever it carries, by 2.5 Å more than the covalent radii's sum and at least 4 Å, or by 0.8 Å less once it's over the whole slab and pulled by under 0.2 eV/Å. One that does neither in 1.6 ps or 700 steps, or that nears the slab's next image, counts as not leaving. One that is clear counts as leaving if it has energy to spare. That is its kinetic energy along the normal, less the binding that remains and the numerical drift of the total energy, of which a hot molecule, or one with atoms that weren't kicked, is charged only its rise's share. The binding comes from the slab and the fragment calculated apart, each neutral and as it stands. Kicks are tried until one that takes it off and one that doesn't lie within 6%. That assumes that a stronger kick never does less, which can fail where the atom runs into others or can take them with it. Where that seemed likely, a weaker kick was tried too.", "limits": "This is one site and one direction, and counts only the first flight. What leaves is taken to be neutral, and the electrons stay in their lowest state that was found. Their total spin is free to change, which a real flight may be too quick for, and would then cost more. There are no vibrations, which would spread the threshold, and no spin–orbit coupling, which would lower it for a heavy open-shell atom. It isn't the ion energy at which sputtering begins, since an ion passes on only part of its energy, and that has to be turned outwards.", "check_against_measurements": "Three thresholds in r²SCAN were checked against electron-beam damage. A threshold's largest part is the energy to free an atom, which was checked by 24 elements' cohesive energies, without zero-point or spin–orbit terms. In r²SCAN those are a mean of 0.36 eV (6%) off, and the differences between elements 0.51 eV (25%), of which 94% have the right sign. The three thresholds meet the marks that were set beforehand, but those differences miss theirs, of 20%, so a comparison between elemental solids is rough. Al's own cohesive energy is 3.61 eV, 6.5% over the measured one (Kittel, 2005). Its bonds to other elements weren't checked.", "slab": "Al₆₄Br₈, over 90 Å². The slab was cut from the bulk crystal, with 8 atomic layers. The lowest 3 are held at the bulk's places. The modified layer is the lowest, in r²SCAN+rVV10 in our DFT code, of those that learned potentials proposed after 11,714 trial structures. A plasma leaves a layer that is less ordered, and often thicker. Its lattice is r²SCAN+rVV10's, from our DFT code. Its free atoms were relaxed in r²SCAN in VASP, to a largest force of 0.04 eV/Å.", "threshold_in_r²SCAN": {"eV": 2.96, "between_eV": [2.827, 2.983], "found": "where the spare energy vanishes, by interpolation", "the_Al_leaves_just_above_it_as": "AlBr₃"}, "the_kicked_atoms": {"about": "In r²SCAN, before the kick. Bonds are judged by distance, up to 1.25 times the covalent radii's sum, but none is counted between a compound's cations, and only one for an H on a non-metal. Bader's charges scatter by about 0.1 e between like atoms.", "kicked_mass_Da": 186.8, "depth_of_the_Al_under_the_highest_atom_Å": 1.16, "bonds_to_the_rest_Å": {"Al–Br": [2.38, 2.42]}, "bonds_within_the_group_Å": {"Al–Br": [2.25, 2.25]}, "Bader_charges_e": {"the_kicked_Al": 2.27, "the_whole_group": 0.77, "mean_of_the_atoms_that_hold_it": {"Br": -0.81}}}, "frozen_removal_energy": {"about": "The energy to take the kicked atoms far away with every atom frozen, theirs and the slab's, as single points on the r²SCAN structure. The slab and the free atoms are each neutral, and each the lowest that a few starting spins led to. The other methods start from r²SCAN's electronic states, and only rVV10 has long-range dispersion. Nothing relaxes, so it's more than a desorption energy.", "eV": {"r²SCAN": 2.82, "r²SCAN+rVV10": 3.09, "PBEsol": 2.88, "RPBE": 2.13}, "the_methods": "agree that it costs energy", "spread_eV": 0.96, "spread_%_of_r²SCAN's": 34.0, "moments_in_r²SCAN_μB": {"free AlBr₂": 1, "the slab that is left": 0.0}}, "trials_in_r²SCAN": [{"kick_eV": 2.827, "outcome": "AlBr₃ comes clear, but would fall back", "after_fs": 417, "steps_calculated": 109, "highest_rise_of_the_group's_centre_Å": 1.77, "kinetic_energy_along_the_normal_eV": 0.05, "binding_that_remains_eV": 0.12, "spare_eV": -0.07, "drift_of_the_total_energy_%_of_the_kick": 0.3}, {"kick_eV": 2.983, "outcome": "AlBr₃ leaves", "after_fs": 390, "steps_calculated": 102, "highest_rise_of_the_group's_centre_Å": 1.9, "kinetic_energy_along_the_normal_eV": 0.13, "binding_that_remains_eV": 0.12, "spare_eV": 0.01, "drift_of_the_total_energy_%_of_the_kick": -0.3}, {"kick_eV": 4.247, "outcome": "AlBr₃ leaves", "after_fs": 226, "steps_calculated": 60, "highest_rise_of_the_group's_centre_Å": 2.66, "kinetic_energy_along_the_normal_eV": 1.44, "binding_that_remains_eV": 0.05, "spare_eV": 1.38, "drift_of_the_total_energy_%_of_the_kick": 0.2}], "the_slowest_flight_that_left": {"about": "In r²SCAN, after the kick of 2.983 eV. The rise, the kinetic energy and the pull are along the normal, for the centre of mass of the kicked atoms with any ligands that hung on them, less any that have broken away. Their moment is that within the PAW spheres, which hold only part of it.", "columns": ["fs", "rise_Å", "kinetic_energy_eV", "the_cell's_potential_energy_eV", "pull_back_eV_per_Å", "moment_μB"], "rows": [[31.23, 0.53, 2.35, 0.51, 1.97, 0.0], [66.3, 1.0, 1.3, 1.11, 2.29, 0.0], [128.63, 1.51, 0.27, 1.79, 0.6, 0.0]], "hardest_pull_eV_per_Å": 2.33, "at_a_rise_of_Å": 1.13, "as_AlBr₃_comes_clear": {"angle_from_the_normal_deg": 26, "kinetic_energy_of_its_sideways_motion_eV": 0.03, "kinetic_energy_of_its_rotation_and_vibration_eV": 0.51, "kinetic_energy_of_the_slab_eV": 0.8, "largest_move_of_an_atom_of_the_slab_Å": 0.64}}, "tests_of_the_method": {"The frozen removal energy in r²SCAN on a shifted 3×4 mesh": {"eV": 2.82, "difference_eV": 0.0, "difference_%": -0.1}}, "structure": {"about": "In Å, with atoms counted from 0.", "cell": [[11.281, 0.0, 0.0], [0.0, 7.977, 0.0], [0.0, 0.0, 28.9]], "symbols": ["Al", "Al", "Al", "Al", "Al", "Al", "Al", "Al", "Al", "Al", "Al", "Al", "Al", "Al", "Al", "Al", "Al", "Al", "Al", "Al", "Al", "Al", "Al", "Al", "Al", "Al", "Al", "Al", "Al", "Al", "Al", "Al", "Al", "Al", "Al", "Al", "Al", "Al", "Al", "Al", "Al", "Al", "Al", "Al", "Al", "Al", "Al", "Al", "Al", "Al", "Al", "Al", "Al", "Al", "Al", "Al", "Al", "Al", "Al", "Al", "Al", "Al", "Al", "Al", "Br", "Br", "Br", "Br", "Br", "Br", "Br", "Br"], "positions": [[1.41, 1.994, 2.0], [1.41, 5.983, 2.0], [4.23, 1.994, 2.0], [4.23, 5.983, 2.0], [7.051, 1.994, 2.0], [7.051, 5.983, 2.0], [9.871, 1.994, 2.0], [9.871, 5.983, 2.0], [2.82, 3.988, 3.41], [2.82, 0.0, 3.41], [5.64, 3.988, 3.41], [5.64, 0.0, 3.41], [8.461, 3.988, 3.41], [8.461, 0.0, 3.41], [0.0, 3.988, 3.41], [0.0, 0.0, 3.41], [4.23, 5.983, 4.82], [4.23, 1.994, 4.82], [7.051, 5.983, 4.82], [7.051, 1.994, 4.82], [9.871, 5.983, 4.82], [9.871, 1.994, 4.82], [1.41, 5.983, 4.82], [1.41, 1.994, 4.82], [5.628, 0.001, 6.275], [5.642, 3.99, 6.232], [8.477, 0.001, 6.224], [8.459, 3.99, 6.215], [0.01, 0.001, 6.265], [0.0, 3.99, 6.234], [2.807, 0.001, 6.226], [2.824, 3.989, 6.291], [7.062, 2.015, 7.699], [7.062, 5.966, 7.698], [9.88, 2.008, 7.717], [9.88, 5.973, 7.717], [1.407, 2.011, 7.725], [1.407, 5.97, 7.725], [4.219, 2.014, 7.718], [4.22, 5.966, 7.718], [8.464, 3.99, 9.125], [8.453, 0.003, 9.07], [0.022, 3.992, 9.153], [-0.004, 0.003, 9.151], [2.816, 3.992, 9.243], [2.822, 0.003, 9.063], [5.646, 3.991, 9.097], [5.623, 0.004, 9.118], [9.858, 5.982, 10.658], [9.858, 1.999, 10.657], [1.408, 6.019, 10.597], [1.408, 1.965, 10.596], [4.243, 6.004, 10.593], [4.242, 1.98, 10.592], [7.033, 5.997, 10.601], [7.03, 1.982, 10.605], [-0.006, 0.004, 12.02], [-0.053, 3.991, 11.923], [2.779, 0.003, 11.879], [5.646, 3.993, 11.859], [5.624, 0.003, 12.052], [6.563, 3.977, 15.839], [8.485, 0.002, 11.845], [8.407, 3.988, 11.942], [1.023, 3.997, 13.941], [3.808, 0.022, 14.039], [4.785, 4.013, 14.203], [-4.842, -2.076, 16.999], [6.362, 2.043, 16.97], [7.385, -0.015, 13.983], [8.575, 3.956, 14.557], [-0.087, 0.011, 14.325]], "held_atoms": [0, 1, 2, 3, 4, 5, 6, 7, 8, 9, 10, 11, 12, 13, 14, 15, 16, 17, 18, 19, 20, 21, 22, 23], "kicked_atoms": [61, 67, 68], "direction_of_the_kick": [0, 0, 1], "moves_of_over_0.2_Å_by_the_end_of_the_trial_at_2.983_eV": {"Al 57": [-0.3, 0.0, 0.09], "Al 59": [-0.07, 0.0, 0.59], "Al 61": [0.87, -0.02, 2.32], "Br 66": [0.42, -0.01, 0.48], "Br 67": [-0.13, -0.09, 1.82], "Br 68": [-0.11, 0.09, 1.82], "Br 70": [1.22, -0.04, 3.59]}}, "run_times": ["r²SCAN relaxation in VASP (72 atoms): 1,662 s on 32 vCPUs (AMD EPYC).", "single point in VASP (r²SCAN), 7 runs (68 to 72 atoms): 298 to 1,057 s each on 32 vCPUs (AMD EPYC, Intel Xeon).", "single points of a free atom or molecule in VASP, in several spin states (r²SCAN), 4 runs (3 to 4 atoms): 52 to 65 s each on 16 vCPUs (AMD EPYC, Intel Xeon).", "a leg of a r²SCAN trajectory in VASP, 4 runs (72 atoms): 960 to 9,189 s each on 32 vCPUs (AMD EPYC).", "single points in VASP (r²SCAN, r²SCAN+rVV10, PBEsol, RPBE), 2 runs (69 to 72 atoms): 364 to 582 s each on 32 vCPUs (AMD EPYC).", "single points of a free atom or molecule in VASP, in several spin states (r²SCAN, r²SCAN+rVV10, PBEsol, RPBE) (3 atoms): 70 s on 16 vCPUs (Intel Xeon).", "r²SCAN single point in VASP, with Bader's charges by critic2 (72 atoms): 204 s on 32 vCPUs (Intel Xeon)."]}